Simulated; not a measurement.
{"formula": "NiSbP", "space_group": "P2_1/c", "property": "optical response and colour of a metal", "method": {"name": "r²SCAN", "program": "dft", "known_error": "In our tests on 21 metals, its reflectance near 633 nm missed the measured one by 4 percentage points in the median, but by 19 to 28 in copper, TiN and AuAl₂, and in an earlier test by 38 in VN."}, "notes": ["The spectrum is that of independent particles, without local fields or spin–orbit coupling. The free electrons' damping isn't calculated, but taken as 0.1 eV. The transitions between bands are smeared by 0.1 eV, and their lifetimes, which would smooth peaks and dips, are left out.", "A reflectance is a flat surface's at normal incidence, and the colour is that of its mirror reflection in daylight. They and ε are means over polarisations. The film is free-standing and has that mean ε, and the sunlight is AM1.5G. The sphere is far smaller than the wavelength, and a value for a range is a mean over photon energy.", "The lowest plasmon is taken as the first energy at which ε₁ rises through zero with an ε₂ under 2, or under 5 if that zero is sharp. The strongest peak of energy loss can lie far higher. Over 8 eV ε₁ often grazes zero, so the plasmon can be many eV wide, and another zero could have counted. Its energy hasn't been tested against measurement."], "values": {"unscreened_plasma_energy_of_free_electrons_eV": 3.4, "least_unscreened_plasma_energy_over_polarisations_eV": 3.07, "polarisation_of_plasmon_and_onset": "in the direction in which the crystal conducts best", "lowest_plasmon_eV": 19.01, "interband_onset_eV": null, "reflectance_percent": {"450 nm": 59, "550 nm": 60, "633 nm": 59, "650 nm": 58}, "permittivity_at_633_nm": {"ε1": 9.8, "ε2": 34}, "interband_ε2": {"0.5 eV": 32, "0.75 eV": 21, "1 eV": 20, "1.25 eV": 25, "1.5 eV": 27, "2 eV": 34, "3 eV": 21, "5 eV": 8.1}, "colour_CIELAB": {"L*": 82, "a*": -1, "b*": 0, "C*": 1}, "sunlight_absorbed_by_an_opaque_piece_percent": 43, "daylight_through_a_10_nm_film_percent": 13, "width_of_hyperbolic_range_eV": 0.0, "absorption_of_a_small_sphere_in_water_um2_per_um3": {"400 to 700 nm": 9.4, "700 to 1350 nm": 3.3}, "mean_interband_ε2_from_800_to_2500_nm": 23}, "structure": {"cell": {"a": 6.036, "b": 5.889, "c": 6.056, "beta": 105.58}, "sites": [["Ni", "4e", 0.2212, 0.0203, 0.2374], ["Sb", "4e", 0.3448, 0.6253, 0.1517], ["P", "4e", 0.1373, 0.1383, 0.8649]], "relaxed_in": "r²SCAN", "starting_structure": "a calculated one from the Alexandria database"}, "ground_state": {"method": "r²SCAN", "program": "dft", "energy_above_hull_meV_per_atom": 71, "magnetic_order": "none"}, "notes_on_the_results": {"notes": ["The free electrons' plasma energy is 3.40 eV (3.8 at 44° from a, 3.3 along b and 3.1 at 28° from c). The plasmon is given for light polarised in the direction in which the crystal conducts best. That polarisation's ε₁ first rises through zero at 0.90 eV, but with an ε₂ of 20 that is too damped to count as a plasmon. The lowest zero that is sharp, or has little loss, is the plasmon at 19.01 eV.", "Up to 8 eV, the mean ε₂ of the transitions between bands has a local peak of 34 at 1.9 eV. For light polarised in the direction in which the crystal conducts best, the ε₂ of the transitions between bands is already over 1 at 0.3 eV, the lowest energy that is looked at, so no onset is given. A clear window, in which it stays under 1 just above the plasmon, is looked for only where the plasmon lies under 5 eV.", "The absorption of a small sphere of it in water has no strong, clear peak between 0.5 and 5 eV, but rises to 66 μm² per μm³ by 5 eV. The sphere's plasmon needs ε₁ near −3.5 and a small ε₂.", "From 2.13 eV to 2.63 eV, ε₁ is negative for one polarisation and positive for another, and that is the widest of several such stretches. But to count as hyperbolic it has to be larger in size than ε₂ in both, and no such range is 0.05 eV wide. Within that stretch it comes nearest at 2.34 eV, where ε is −2.3 + 26i at 33° from a and 2.9 + 31i at 18° from c."]}, "run_times": {"this_property": ["r²SCAN single point with independent-particle optics (12 atoms, 280 k-points, 140-point k-mesh for the optics, 160 bands, k·p interpolation between the k-points): 55 s on 16 vCPUs (Intel Xeon)."]}}